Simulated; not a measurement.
{"formula": "KCuTeBr6", "space_group": "C2", "property": "band gap", "method": {"name": "HSE06, without phonons or spin–orbit coupling, but for the values that name the coupling", "program": "dft", "known_error": "In our tests on 80 compounds of Cu or Ag, HSE06 missed the measured gap by 0.35 eV on average, and was usually too narrow."}, "notes": ["HSE06's band edges were sought on its k-mesh, at points where the ground state's bands lie at or near their edges, and where its own levels pointed to a narrower gap. So a place that symmetry doesn't fix is usually taken from those bands, and is only rough.", "The change that spin–orbit coupling makes to the gap is from HSE06 made self-consistent with it.", "Coordinates of k are in the reciprocal axes of the conventional cell.", "The remaining notes are on the crystal's structure and ground state.", "r²SCAN binds monovalent Cu in halides too weakly against divalent Cu and the metal, by 0.3 to 0.5 eV for each Cu atom in our tests against measurement. So it makes the real CuCl, CuBr and CuI unstable, and halides with less Cu too stable."], "structure": {"cell": {"a": 6.689, "b": 12.936, "c": 6.888, "beta": 97.1}, "sites": [["K", "2a", 0, 0, 0], ["Cu", "2b", 0, 0.3977, 0.5], ["Te", "2b", 0, 0.6892, 0.5], ["Br", "4c", 0.156, 0.5266, 0.2961], ["Br", "4c", 0.1996, 0.2077, 0.2061], ["Br", "4c", 0.2142, 0.8269, 0.3035]], "relaxed_in": "r²SCAN+rVV10", "starting_structure": "a calculated one from the Alexandria database"}, "values": {"band_gap_eV": 2.24, "gap_type": "indirect", "valence_top_at": "zone-boundary point k = (0, 0, 0.5)", "conduction_bottom_at": "near k = (0.22, 0, −0.31)", "least_direct_gap_eV": 2.27, "least_direct_gap_at": "zone-boundary point k = (0, 0, 0.5)", "band_gap_with_spin_orbit_eV": 1.99, "gap_type_with_spin_orbit": "indirect, but nearly direct", "least_direct_gap_with_spin_orbit_eV": 2.01}, "ground_state": {"method": "r²SCAN+rVV10", "program": "dft", "energy_above_hull_meV_per_atom": 70, "band_gap_eV": 1.27, "band_gap_with_spin_orbit_eV": 1.06, "magnetic_order": "none"}, "notes_on_the_results": {"notes": ["At their nearest, the two edges' k-points lie 0.28 Å⁻¹ apart."]}, "run_times": {"this_property": ["HSE06 single point with band energies, 2 runs (9 atoms): 23 s (18 k-points, bands at 3 k-points) and 40 s (4×4×4 k-mesh, bands at 4 k-points) on 16 vCPUs (Intel Xeon).", "HSE06+SOC single point with band energies (9 atoms, 18 k-points, bands at 3 k-points): 3.9 min on 16 vCPUs (Intel Xeon).", "Together these used 79 vCPU-minutes."]}}